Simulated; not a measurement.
{"formula": "CoNiIr", "space_group": "Imm2", "property": "magnetic moments under pressure", "method": {"name": "r²SCAN, from cells of slightly less and more volume with the shape and atoms relaxed, at 0 K", "program": "dft", "known_error": "In our tests of r²SCAN on three strongly magnetic metals, the net moment's fall with pressure was within 12% of the measured one in two of them, but three times too small in YFe₂, and in 29 crystals whose d ln m/d ln V was 1 or more, another meta-GGA found no magnetic order in half, and typically differed by a factor of two in the rest."}, "notes": ["The values leave out spin–orbit coupling.", "The remaining notes are on the crystal's structure and ground state.", "r²SCAN puts the magnetic metals Cr, Fe and Co too low in energy beside many of their compounds, so one that has been made can seem unstable, most of all where that element is among its competing phases.", "The magnetic orders were compared without spin–orbit coupling, which is strong on Ir, and can change which is lowest.", "r²SCAN can give a metal moments that are too large, or that the real one lacks, and can choose the wrong order."], "structure": {"cell": {"a": 2.596, "b": 3.648, "c": 7.671}, "sites": [["Co", "2a", 0, 0, 0], ["Ni", "2a", 0, 0, 0.335], ["Ir", "2a", 0, 0, 0.6669]], "relaxed_in": "r²SCAN", "starting_structure": "a calculated one from the Alexandria database"}, "values": {"log_moment_slope_with_log_volume": 1.54, "hydrostatic_bulk_modulus_GPa": 240}, "ground_state": {"method": "r²SCAN", "program": "dft", "energy_above_hull_meV_per_atom": 63, "magnetic_order": "ferromagnetic"}, "notes_on_the_results": {"notes": ["With 2% less and more volume (steps of 0.02 in ln V), and the shape and atoms relaxed, in the same magnetic order, the pressure changes by +5.04 and −4.57 GPa, which is a bulk modulus of 240 GPa. Each 1% of volume changes a by 0.34%, b by 0.36% and c by 0.31%.", "The integral of the spin density's size, which is 1.29 μB per atom, changes by −3.17% when squeezed and by +3.00% when stretched, so d ln m/d ln V is 1.54. The net moment changes by −0.107 and +0.102 μB per formula unit."]}, "run_times": {"this_property": ["r²SCAN relaxation in a fixed cell, 8 runs (3 atoms, 6,000 k-points, spin-polarised): from 25 s (2 steps) to 1.9 min (4 steps) on 16 vCPUs, summing to 7.1 min."]}}